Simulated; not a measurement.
{"formula": "EuMg2Al2N4", "space_group": "Cm", "property": "refractive index and optical absorption", "method": {"name": "r²SCAN by independent particles, moved to HSE06's gap, without excitons, local fields, phonons or spin–orbit coupling", "program": "dft", "known_error": "Our tests don't cover a spectrum that fails its checks."}, "notes": ["Coordinates of k are in the reciprocal axes of the conventional cell.", "The remaining notes are on the crystal's structure and ground state.", "r²SCAN can make the volume of a compound of divalent Eu 5% too small.", "r²SCAN puts europium's filled 4f states too high, so the real gap may be much wider than r²SCAN's.", "r²SCAN can choose the wrong magnetic order, or give one to a crystal that really has none."], "caution": "Some of these results are doubtful; see the notes after them.", "structure": {"cell": {"a": 11.52, "b": 3.295, "c": 8.158, "beta": 134.64}, "sites": [["Eu", "2a", 0, 0, 0], ["Mg", "2a", 0.1837, 0, 0.5539], ["Mg", "2a", 0.6496, 0, 0.8336], ["Al", "2a", 0.384, 0, 0.1923], ["Al", "2a", 0.8211, 0, 0.4621], ["N", "2a", 0.2724, 0, 0.8762], ["N", "2a", 0.4069, 0, 0.6359], ["N", "2a", 0.6046, 0, 0.348], ["N", "2a", 0.8103, 0, 0.2201]], "relaxed_in": "r²SCAN", "starting_structure": "a calculated one, made by putting other elements into a structure from the Materials Project or the Crystallography Open Database and relaxing it with the learned potential PET-OMat"}, "values": {"refractive_index_at_589_nm": null, "onset_of_direct_absorption_at_1_per_μm_eV": null}, "ground_state": {"method": "r²SCAN", "program": "dft", "energy_above_hull_meV_per_atom": 10, "magnetic_order": "ferromagnetic"}, "notes_on_the_results": {"notes": ["The unshifted direct gap is under 0.15 eV. The dipoles grow as one over that gap, and a shift doesn't shrink them, so the absorption near the edge can be far too high. So none of the figures in these notes is given as a value.", "Optical spectrum by independent particles, in the DFT code with r²SCAN, without excitons, local fields, phonons or spin–orbit coupling. Every transition is moved up by 1.84 eV, which makes the least direct gap 1.95 eV, as in HSE06. The band gap in HSE06 is 1.91 eV, and without phonons nothing is absorbed between the two.", "The transition across r²SCAN's least direct gap, at the zone-boundary point k = (1, 0, 0), is weak: its Kane energy 2|p|²/m is 0.20 eV, as a mean over polarisations. No transition at that point up to 3.0 eV higher has a mean Kane energy of 1 eV. But absorption is strong just above that gap, from transitions at other k-points, so this one doesn't describe the edge, which is given no Kane energy.", "Averaged over polarisations, absorption reaches 1 per μm (10⁴ cm⁻¹) at 1.95 eV, which is 0.04 eV above the band gap of 1.91 eV, and 10 per μm at 1.95 eV. At 589 nm (2.10 eV) it is 24 per μm.", "Some polarisation reaches 1 per μm at 1.95 eV, and at 2.11 eV all of them do, a spread of 0.17 eV. The first polarisation lies along b and the last at 58° from c, 90° apart.", "Up to 9 eV, the mean ε₂, smoothed by 0.1 eV, has peaks of 5.9 at 2.1 eV, 2.3 at 3.1 eV, 0.77 at 4.4 eV and 5.4 at 7.3 eV.", "With the ions held, the mean permittivity is 5.60 in the static limit, for a long-wave index of 2.37 and a birefringence of 0.427. At 589 nm the mean refractive index is 2.73 (3.47 along b, 2.49 nearly perpendicular to the ab plane and 2.58 at 5° from a), with a birefringence of 0.988. That photon's energy lies above the direct gap, so the index there is the real part of a complex one, and can change fast with the wavelength. The mean index doesn't rise from 656 nm to 486, where it is 3.20 and 1.86, so it has no Abbe number.", "Sunlight (AM1.5G) offers 16.8 mA/cm² above the band gap of 1.91 eV, of which a film 500 nm thick on a mirror, with no reflection at its front, absorbs 15.8. With only the radiative loss of a perfect absorber with that gap, the film's efficiency would be 23.4%.", "The shift exceeds the gap that it corrects, so the strength of the absorption near the edge is uncertain. In a magnet one shift for all transitions is crude, and those within an ion's own shell, which colour many such crystals, are missing. r²SCAN misplaces the f levels of Eu, so the transitions from or to them are unreliable."]}, "run_times": {"this_property": ["HSE06 single point with band energies (9 atoms, 81 k-points, bands at 7 k-points, spin-polarised): 18 s on 16 vCPUs (AMD EPYC).", "r²SCAN single point with independent-particle optics (9 atoms, 900 k-points, 450-point k-mesh for the optics, 73 bands, k·p interpolation between the k-points, spin-polarised): 38 s on 16 vCPUs (AMD EPYC).", "r²SCAN single point with independent-particle optics (9 atoms, 900 k-points, 1 k-point for the optics, 23 empty bands, spin-polarised): 2.0 min on 16 vCPUs (Intel Xeon).", "Together these used 48 vCPU-minutes."]}}